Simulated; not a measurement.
{"film": "amorphous ZrO₂", "guest": "Ru", "method": "Plane-wave PAW DFT in our DFT code, at Γ, in fixed periodic cells with one added atom of the guest. Many starts were proposed by a learned potential, and r²SCAN found every structure here, with a cutoff of 330 eV, coarse grids and a held total spin. Energies are single points at those structures, with a free spin and the program's search for lower electronic states, in r²SCAN, r²SCAN+rVV10 and PBEsol at 570 eV, and in HSE06 and DD-PBE0 at 510 eV. (The cutoffs are smooth, and the program's warnings quote their upper ends, 10% higher.) Another method may prefer another site, spin or path than r²SCAN's. DD-PBE0 is PBE0 with 1/ε∞ of exact exchange, here 0.22. A full shell with a wide gap was tested for a magnetic state only in r²SCAN. There is no spin–orbit coupling, and no thermal or zero-point term. A cell's highest filled and lowest empty Kohn–Sham levels are given where they lie at the guest, shifted for its images, which can put them outside the gap.", "cells": "The film is modelled by 6 periodic cells, with no surface, which were chosen from 12 for a low energy and a wide gap. First the learned potential PET-MAD-S 1.6 quenched them from the melt at a median rate of about 70 K/ps, with springs to keep hot anions from pairing. r²SCAN, in an earlier build of our DFT code, then aged each by keeping whichever of over 100 local disturbances lowered it, and r²SCAN+rVV10 relaxed it to zero stress. This record uses 3 of them.", "check_against_measurements": "We found no measured energy of solution or charge level to check these against. Ten ions' bonds in silica, two silicate glasses and As₂Se₃ were a mean of 3.7% from those in X-ray absorption, and mostly too long, which missed our mark of 3%. The measured ions have compensating charges nearby, which these lack, and six are in a glass of another composition.", "known_errors": "Cells scatter by a median 0.14 eV, and in 10 trials another seed's first search moved the stablest energy by a mean of 0.15 eV (each about 6% of a typical one), and at worst by 0.65 eV. In cells four times as large, 9 energies at charge +1 moved by a mean of 0.02 eV (about 1%), 16 at +2 by 0.10 eV (2%), and 10 at higher charges by 0.25 eV (5%), and at worst by 0.53 eV. About a tenth of charged sites have a potential that is centred away from the guest, and can be further off. VASP's r²SCAN, at the same structures, differed from 21 energies of solution by a mean of 0.04 eV (1.5%). A search twice as hard found a site over 0.1 eV lower for 16 of 81 charges, and ended that much higher for 3. Real films have rarer and deeper sites, and other defects, than a few small cells do, and their density may differ.", "film_alone": {"atoms_in_a_cell": {"O": 72, "Zr": 36}, "density_g_per_cm3": 5.51, "r²SCAN_permittivity_at_Γ_as_a_median_of_three_cells": {"static": 21.48, "optical": 4.61}, "gap_at_Γ_eV": {"r²SCAN": 4.1, "r²SCAN+rVV10": 4.09, "PBEsol": 3.59, "HSE06": 5.17, "DD-PBE0": 5.66}}, "definitions": "An energy of solution is that of moving one atom from its own crystal (hcp Ru, relaxed in each semilocal method on a dense mesh), or from the vacuum, to the lowest site found in a cell. Any electrons go to or from the middle of that method's gap. A real contact sets another Fermi level, and each eV higher adds the charge × 1 eV, so a negative energy needn't mean that the metal dissolves. A charge is the whole cell's, and needn't be the guest's oxidation state. Its images are corrected by Kumagai and Oba's scheme. Charges from −1 to +4 were tried. A learned potential relaxed over 100 starts in a cell, in its voids and its bonds, and at each charge r²SCAN relaxed the lowest few and some others. In cell 1 r²SCAN also started from low sites found there for Au, Mo and W. In cell 2 r²SCAN also started from low sites found there for Sn, Mo and Pd. In cell 3 r²SCAN also started from low sites found there for Ti, Ni and Rh. The guest replaces no atom, so a slow reaction with the film could end lower. A charge has values only if r²SCAN leaves no loose electron, hole or spin in the film in at least half of the cells, though the film's own bonds may take up or give a pair of electrons. A level under 0 or over the gap lies in a band. Two of the film's atoms count as bonded up to 0.33 Å over their covalent radii's sum, unless both are Si, Ge, B or P and they share two or more N, O or C neighbours. A bond is listed as broken or made only if their distance also changes by over 0.5 Å, and a metal's contacts with metals, Si or Ge aren't listed.", "stablest_charge_at_mid-gap": {"r²SCAN": "+2", "r²SCAN+rVV10": "+2", "PBEsol": "+2", "HSE06": "+3"}, "its_mean_energy_of_solution_eV": {"from_its_crystal": {"r²SCAN": 1.36, "r²SCAN+rVV10": 1.23, "PBEsol": 1.68}, "from_the_free_atom": {"r²SCAN": -4.91, "r²SCAN+rVV10": -5.44, "PBEsol": -6.09, "HSE06": -4.7, "DD-PBE0": -4.7}}, "references'_moments_μB": {"the_free_atom": 4.0}, "mean_charge_levels_over_the_valence_edge_eV": {"r²SCAN": {"+4/+3": 1.43, "+3/+2": 1.96, "+2/0": 2.84, "0/−1": 3.47}, "r²SCAN+rVV10": {"+4/+3": 1.42, "+3/+2": 1.94, "+2/+1": 2.84, "+1/0": 2.84, "0/−1": 3.45}, "PBEsol": {"+4/+3": 1.22, "+3/+2": 1.58, "+2/0": 2.42, "0/−1": 3.4}, "HSE06": {"+4/+3": 1.97, "+3/+2": 2.6, "+2/+1": 3.58, "+1/0": 3.71, "0/−1": 4.38}, "DD-PBE0": {"+4/+3": 2.2, "+3/+2": 2.83, "+2/+1": 3.81, "+1/0": 3.89, "0/−1": 4.58}}, "methods_agree_on": {"the_stablest_charge": false, "the_sign_from_its_crystal": true, "the_sign_from_the_free_atom": true}, "by_charge": {"−1": {"mean_from_its_crystal_eV": {"r²SCAN": 4.35, "r²SCAN+rVV10": 4.22, "PBEsol": 4.52}, "mean_from_the_free_atom_eV": {"r²SCAN": -1.92, "r²SCAN+rVV10": -2.45, "PBEsol": -3.24, "HSE06": -0.77, "DD-PBE0": -0.91}, "r²SCAN_lowest_sites": {"cell 1": {"from_its_crystal_eV": 4.48, "charge_correction_in_that_eV": 0.09, "film's_bonds_changed": {"broken": {"Zr–O": 5}, "made": {"Zr–O": 4}}, "neighbours_Å": "O 2.09, O 2.14, O 2.44, O 2.52, Zr 2.57, Zr 2.68, Zr 2.81", "guest's_Bader_charge_e": 0.0, "cell's_moment_μB": 1.0, "guest's_Hirshfeld_moment_μB": 0.88, "highest_filled_level": {"over_the_film's_valence_edge_eV": 2.53, "share_on_the_guest": 0.62}, "lowest_empty_level": {"over_the_film's_valence_edge_eV": 4.12, "share_on_the_guest": 0.46}, "atoms_within_3.6_Å_of_the_guest_xyz": "O 1.61 -0.45 -1.25; O -1.89 0.89 0.50; O -1.37 -1.76 1.00; O 1.54 1.68 1.07; Zr -1.13 2.02 -1.12; Zr -0.52 1.76 1.95; O 1.93 -1.31 1.42; Zr -2.58 -0.98 -0.54; Zr 0.09 -1.01 -2.71; O 0.19 1.21 -2.63; Zr 2.05 -2.35 -0.56; O 0.56 -2.73 -1.87; O -0.60 3.27 0.44; O -1.47 0.09 3.02; O -2.00 -0.81 -2.61; Zr 2.59 0.45 2.27"}, "cell 2": {"from_its_crystal_eV": 4.49, "charge_correction_in_that_eV": 0.07, "film's_bonds_changed": "none", "neighbours_Å": "O 2.07, O 2.10, O 2.50, Zr 2.90", "guest's_Bader_charge_e": 0.0, "cell's_moment_μB": 1.0, "guest's_Hirshfeld_moment_μB": 1.01, "highest_filled_level": {"over_the_film's_valence_edge_eV": 3.15, "share_on_the_guest": 0.67}, "atoms_within_3.6_Å_of_the_guest_xyz": "O -1.04 -0.78 -1.61; O 0.94 -0.02 1.87; O -0.22 2.48 0.19; Zr 0.38 -2.01 1.78; Zr -2.21 -1.75 -0.12; Zr -1.84 1.87 1.24; O -2.95 0.23 0.52; O 2.91 0.09 -0.76; Zr 2.86 0.22 1.31; O -0.44 -3.23 0.26; O -1.62 -1.62 2.43; O 1.24 -0.07 -3.21; O 1.48 -2.49 -2.07; O 2.18 -2.65 1.02"}, "cell 3": {"from_its_crystal_eV": 4.08, "charge_correction_in_that_eV": 0.05, "film's_bonds_changed": {"broken": {"Zr–O": 1}, "made": {"Zr–O": 2}}, "neighbours_Å": "O 2.09, O 2.09, O 2.56, Zr 2.68", "guest's_Bader_charge_e": -0.09, "cell's_moment_μB": 1.0, "guest's_Hirshfeld_moment_μB": 0.97, "highest_filled_level": {"over_the_film's_valence_edge_eV": 2.19, "share_on_the_guest": 0.68}, "lowest_empty_level": {"over_the_film's_valence_edge_eV": 3.46, "share_on_the_guest": 0.68}, "atoms_within_3.6_Å_of_the_guest_xyz": "O 1.55 1.32 0.48; O -1.33 -1.61 -0.18; O -1.65 1.27 1.49; Zr 2.44 -0.66 0.90; Zr 0.29 -2.70 -0.86; Zr -0.02 2.54 1.51; Zr 1.57 2.04 -1.52; O -1.68 -0.10 -2.57; O 1.09 -1.68 -2.54; O -0.05 3.22 -0.69; O 1.96 -2.70 0.44; O 0.07 1.39 3.30"}}}, "0": {"mean_from_its_crystal_eV": {"r²SCAN": 2.94, "r²SCAN+rVV10": 2.82, "PBEsol": 2.92}, "mean_from_the_free_atom_eV": {"r²SCAN": -3.34, "r²SCAN+rVV10": -3.85, "PBEsol": -4.85, "HSE06": -2.56, "DD-PBE0": -2.66}, "r²SCAN_lowest_sites": {"cell 1": {"from_its_crystal_eV": 3.09, "film's_bonds_changed": "none", "neighbours_Å": "O 2.05, O 2.11, O 2.11, O 2.12, O 2.57, Zr 2.64, Zr 2.65, Zr 2.65, Zr 2.66", "guest's_Bader_charge_e": 0.38, "cell's_moment_μB": 0, "highest_filled_level": {"over_the_film's_valence_edge_eV": 1.94, "share_on_the_guest": 0.58}, "atoms_within_3.6_Å_of_the_guest_xyz": "O -1.43 -0.96 1.11; O 0.51 -1.57 -1.31; O -1.20 1.63 0.60; O 1.69 0.68 -1.08; O 1.88 -0.48 1.68; Zr 2.22 -1.41 -0.25; Zr 0.27 2.58 -0.56; Zr -2.61 -0.16 -0.45; Zr 0.03 -0.12 -2.66; O 0.74 -2.75 1.09; O 1.53 2.52 1.18; O 0.11 1.94 -2.51; O -2.10 -2.20 -0.93; O -2.05 0.04 -2.47; Zr -1.27 -3.09 0.66; Zr -0.65 2.66 2.32"}, "cell 2": {"from_its_crystal_eV": 3.02, "film's_bonds_changed": "none", "neighbours_Å": "O 2.07, O 2.15, O 2.16, O 2.19, Zr 2.59", "guest's_Bader_charge_e": 0.31, "cell's_moment_μB": 0, "highest_filled_level": {"over_the_film's_valence_edge_eV": 2.13, "share_on_the_guest": 0.66}, "atoms_within_3.6_Å_of_the_guest_xyz": "O -1.25 -0.54 -1.56; O 0.97 0.78 1.75; O -0.01 1.99 -0.85; O 0.05 -2.18 0.11; Zr -2.54 -0.47 0.18; Zr 1.62 2.16 0.36; Zr 0.35 -1.97 -1.91; Zr -0.79 0.35 2.70; O 0.98 -0.08 -2.76; Zr -0.62 1.17 -2.68; O -1.76 -1.43 2.12; O 2.95 0.91 -0.48; O -2.45 1.23 1.62; O 2.44 -1.71 -1.64"}, "cell 3": {"from_its_crystal_eV": 2.69, "film's_bonds_changed": "none", "neighbours_Å": "O 2.08, O 2.16, O 2.16, O 2.25, Zr 2.75", "guest's_Bader_charge_e": 0.33, "cell's_moment_μB": 0, "highest_filled_level": {"over_the_film's_valence_edge_eV": 2.22, "share_on_the_guest": 0.77}, "atoms_within_3.6_Å_of_the_guest_xyz": "O 1.65 1.23 0.34; O -1.34 -1.67 -0.27; O 1.40 -1.08 -1.24; O -1.51 1.10 1.27; Zr 2.51 -0.74 0.88; Zr 0.08 2.42 1.40; Zr 0.33 -2.84 -0.77; Zr 1.62 2.06 -1.60; O -1.60 -0.20 -2.71; O 0.00 3.24 -0.83; O 1.98 -2.83 0.61; O 0.06 1.39 3.25; O -1.78 -1.34 2.82"}}}, "+1": {"mean_from_its_crystal_eV": {"r²SCAN": 2.15, "r²SCAN+rVV10": 2.02, "PBEsol": 2.45}, "mean_from_the_free_atom_eV": {"r²SCAN": -4.12, "r²SCAN+rVV10": -4.65, "PBEsol": -5.32, "HSE06": -3.69, "DD-PBE0": -3.72}, "r²SCAN_lowest_sites": {"cell 1": {"from_its_crystal_eV": 2.16, "charge_correction_in_that_eV": 0.03, "film's_bonds_changed": {"broken": {"Zr–O": 6}, "made": {"Zr–O": 4}}, "neighbours_Å": "O 2.08, O 2.10, O 2.11, O 2.13, Zr 2.65, O 2.68", "guest's_Bader_charge_e": 0.69, "cell's_moment_μB": 1.0, "guest's_Hirshfeld_moment_μB": 0.87, "highest_filled_level": {"over_the_film's_valence_edge_eV": 1.97, "share_on_the_guest": 0.69}, "lowest_empty_level": {"over_the_film's_valence_edge_eV": 3.66, "share_on_the_guest": 0.65}, "atoms_within_3.6_Å_of_the_guest_xyz": "O -1.48 -1.43 0.30; O 1.73 -1.00 0.65; O -1.78 1.09 -0.34; O 1.14 1.77 0.31; Zr -0.71 2.14 1.38; O 1.60 -0.18 -2.15; O -1.68 0.44 2.36; Zr 2.35 0.76 1.65; Zr 1.92 -2.05 -1.29; Zr -2.86 -0.71 -1.17; O 0.61 -3.20 0.17; Zr -1.41 2.45 -1.78; O 0.57 1.53 2.92; O 0.27 -2.36 -2.43; Zr 1.09 -2.55 2.03; O -0.03 1.53 -3.10; Zr 0.00 -0.69 -3.44; O -0.74 -2.02 2.83"}, "cell 2": {"from_its_crystal_eV": 2.24, "charge_correction_in_that_eV": 0.07, "film's_bonds_changed": "none", "neighbours_Å": "O 2.05, O 2.06, O 2.16, O 2.18, O 2.50, Zr 2.69", "guest's_Bader_charge_e": 0.74, "cell's_moment_μB": 1.0, "guest's_Hirshfeld_moment_μB": 0.85, "highest_filled_level": {"over_the_film's_valence_edge_eV": 2.22, "share_on_the_guest": 0.67}, "lowest_empty_level": {"over_the_film's_valence_edge_eV": 3.63, "share_on_the_guest": 0.44}, "atoms_within_3.6_Å_of_the_guest_xyz": "O -1.14 -0.73 1.55; O -1.10 1.68 0.47; O 1.33 -1.63 -0.49; O 0.34 0.69 -2.04; O 2.29 1.01 0.15; Zr 0.01 -1.42 -2.29; Zr -1.22 2.18 -1.92; O 0.49 3.00 -0.93; O 1.50 -0.17 2.83; O -1.99 -0.60 -2.50; Zr -2.20 1.16 2.13; Zr 2.13 1.83 -1.76; Zr 3.33 -0.83 -0.28; O -0.78 -3.14 -1.43; Zr 0.60 -3.50 0.17; O -3.51 0.15 0.78"}, "cell 3": {"from_its_crystal_eV": 2.05, "charge_correction_in_that_eV": 0.06, "film's_bonds_changed": "none", "neighbours_Å": "O 2.05, O 2.08, O 2.13, O 2.13, O 2.42", "guest's_Bader_charge_e": 0.74, "cell's_moment_μB": 1.0, "guest's_Hirshfeld_moment_μB": 0.82, "highest_filled_level": {"over_the_film's_valence_edge_eV": 2.08, "share_on_the_guest": 0.68}, "lowest_empty_level": {"over_the_film's_valence_edge_eV": 3.53, "share_on_the_guest": 0.53}, "atoms_within_3.6_Å_of_the_guest_xyz": "O 1.49 -1.41 0.02; O 1.39 0.92 -1.25; O -1.34 1.36 -0.95; O -1.50 -0.52 1.42; O -0.39 1.89 1.46; Zr -0.29 0.64 -2.72; Zr 1.78 -1.02 2.03; Zr -2.71 1.02 0.47; O 2.61 0.90 1.70; O -0.88 -1.33 -2.91; Zr 2.90 -0.37 -1.84; Zr -2.53 -2.23 0.84; Zr -0.64 3.45 -0.20; O 0.45 -0.05 3.49"}}}, "+2": {"mean_from_its_crystal_eV": {"r²SCAN": 1.36, "r²SCAN+rVV10": 1.23, "PBEsol": 1.68}, "mean_from_the_free_atom_eV": {"r²SCAN": -4.91, "r²SCAN+rVV10": -5.44, "PBEsol": -6.09, "HSE06": -4.68, "DD-PBE0": -4.7}, "r²SCAN_lowest_sites": {"cell 1": {"from_its_crystal_eV": 1.61, "charge_correction_in_that_eV": 0.16, "film's_bonds_changed": {"broken": {"Zr–O": 7}, "made": {"Zr–O": 5}}, "neighbours_Å": "O 2.06, O 2.08, O 2.09, O 2.11, O 2.13, O 2.27, Zr 2.62", "guest's_Bader_charge_e": 1.11, "cell's_moment_μB": 0, "highest_filled_level": {"over_the_film's_valence_edge_eV": 1.48, "share_on_the_guest": 0.69}, "lowest_empty_level": {"over_the_film's_valence_edge_eV": 3.8, "share_on_the_guest": 0.42}, "atoms_within_3.6_Å_of_the_guest_xyz": "O -1.45 -1.46 -0.01; O -1.62 1.10 -0.70; O 1.04 -0.29 -1.79; O 1.77 -1.01 0.55; O 1.18 1.77 0.08; O -1.36 0.37 1.77; Zr -0.63 2.30 1.09; Zr 2.40 0.81 1.42; O 0.62 1.62 2.67; Zr 1.86 -2.14 -1.50; Zr -2.83 -0.67 -1.46; O 0.63 -3.20 -0.11; Zr 1.11 -2.55 1.81; O -0.71 -2.01 2.58; Zr -2.67 -1.37 1.86; Zr -1.35 2.53 -2.08; Zr -0.35 -0.14 3.55; O 1.57 -0.71 3.14"}, "cell 2": {"from_its_crystal_eV": 1.44, "charge_correction_in_that_eV": 0.25, "film's_bonds_changed": {"broken": {"Zr–O": 1}}, "neighbours_Å": "O 2.10, O 2.12, O 2.12, O 2.15, O 2.17, O 2.20", "guest's_Bader_charge_e": 1.13, "cell's_moment_μB": 0, "highest_filled_level": {"over_the_film's_valence_edge_eV": 1.95, "share_on_the_guest": 0.7}, "atoms_within_3.6_Å_of_the_guest_xyz": "O -1.38 1.57 0.20; O 1.89 0.95 -0.17; O 0.73 -0.20 1.99; O 0.98 -1.77 -0.71; O -1.65 -0.92 1.07; O -0.21 0.55 -2.11; Zr -0.38 -1.53 -2.49; Zr 2.94 -0.94 -0.56; Zr 1.67 1.73 -2.07; O 0.07 2.93 -1.23; Zr 2.19 1.32 2.00; Zr -2.56 1.02 1.74; Zr -0.48 -1.36 3.12; O 2.45 -0.07 -2.47; Zr -1.70 2.16 -2.18; O 0.19 -3.01 1.92"}, "cell 3": {"from_its_crystal_eV": 1.02, "charge_correction_in_that_eV": 0.03, "film's_bonds_changed": {"broken": {"Zr–O": 11}, "made": {"Zr–O": 10}}, "neighbours_Å": "O 2.02, O 2.04, O 2.21, O 2.21, O 2.24, O 2.26, Zr 2.78", "guest's_Bader_charge_e": 1.15, "cell's_moment_μB": 0, "highest_filled_level": {"over_the_film's_valence_edge_eV": 1.82, "share_on_the_guest": 0.74}, "lowest_empty_level": {"over_the_film's_valence_edge_eV": 3.7, "share_on_the_guest": 0.46}, "atoms_within_3.6_Å_of_the_guest_xyz": "O 0.94 -0.02 1.78; O 1.58 -1.06 -0.74; O -0.86 -1.78 0.98; O -0.34 -0.05 -2.19; O -1.57 0.87 1.34; O 0.45 2.12 -0.63; Zr -1.39 1.74 -1.67; Zr 0.53 -1.99 -2.27; Zr -0.19 1.28 3.04; Zr 0.64 -1.97 2.63; Zr -2.60 -0.79 2.05; O -3.14 0.58 -1.27"}}}, "+3": {"mean_from_its_crystal_eV": {"r²SCAN": 1.45, "r²SCAN+rVV10": 1.33, "PBEsol": 1.89}, "mean_from_the_free_atom_eV": {"r²SCAN": -4.82, "r²SCAN+rVV10": -5.34, "PBEsol": -5.88, "HSE06": -4.7, "DD-PBE0": -4.7}, "r²SCAN_lowest_sites": {"cell 1": {"from_its_crystal_eV": 2.11, "charge_correction_in_that_eV": 0.62, "film's_bonds_changed": {"broken": {"Zr–O": 6}, "made": {"Zr–O": 4}}, "neighbours_Å": "O 1.97, O 2.03, O 2.07, O 2.12, O 2.15, O 2.15", "guest's_Bader_charge_e": 1.5, "cell's_moment_μB": 1.0, "guest's_Hirshfeld_moment_μB": 0.84, "highest_filled_level": {"over_the_film's_valence_edge_eV": 0.89, "share_on_the_guest": 0.58}, "lowest_empty_level": {"over_the_film's_valence_edge_eV": 2.01, "share_on_the_guest": 0.73}, "atoms_within_3.6_Å_of_the_guest_xyz": "O -1.04 -0.31 -1.65; O 1.04 0.19 1.73; O 1.10 -1.56 -0.82; O 1.55 1.04 -1.00; O -1.74 -0.93 0.86; O -1.17 1.52 0.97; Zr -2.76 0.44 -0.39; O -0.87 2.18 -1.61; Zr -1.13 0.16 2.67; Zr 2.84 1.30 0.70; Zr 2.02 -0.36 -2.47; Zr -0.51 -2.40 -2.25; O 1.56 3.02 0.50"}, "cell 2": {"from_its_crystal_eV": 1.22, "charge_correction_in_that_eV": 0.5, "film's_bonds_changed": {"broken": {"Zr–O": 4}, "made": {"Zr–O": 5}}, "neighbours_Å": "O 1.92, O 2.08, O 2.08, O 2.11, O 2.13, O 2.27", "guest's_Bader_charge_e": 1.56, "cell's_moment_μB": 1.0, "guest's_Hirshfeld_moment_μB": 0.79, "highest_filled_level": {"over_the_film's_valence_edge_eV": 1.52, "share_on_the_guest": 0.7}, "lowest_empty_level": {"over_the_film's_valence_edge_eV": 2.51, "share_on_the_guest": 0.68}}, "cell 3": {"charge_correction_in_that_eV": 0.26, "film's_bonds_changed": {"broken": {"Zr–O": 12}, "made": {"Zr–O": 10}}, "neighbours_Å": "O 1.99, O 2.04, O 2.05, O 2.10, O 2.15, O 2.22", "guest's_Bader_charge_e": 1.51, "cell's_moment_μB": 1.0, "guest's_Hirshfeld_moment_μB": 0.8, "highest_filled_level": {"over_the_film's_valence_edge_eV": 1.18, "share_on_the_guest": 0.67}, "lowest_empty_level": {"over_the_film's_valence_edge_eV": 2.16, "share_on_the_guest": 0.7}, "atoms_within_3.6_Å_of_the_guest_xyz": "O 1.01 0.02 1.71; O 1.57 -1.07 -0.75; O -0.45 -0.13 -1.99; O -0.79 -1.73 0.89; O -1.50 0.87 1.27; O 0.49 2.06 -0.66; Zr -1.37 1.77 -1.71; Zr 0.57 -2.00 -2.33; Zr -0.13 1.33 2.98; Zr 0.71 -1.95 2.60; Zr -2.58 -0.78 2.03; O -3.11 0.60 -1.29"}}}, "+4": {"mean_from_its_crystal_eV": {"r²SCAN": 2.08, "r²SCAN+rVV10": 1.95, "PBEsol": 2.47}, "mean_from_the_free_atom_eV": {"r²SCAN": -4.2, "r²SCAN+rVV10": -4.72, "PBEsol": -5.3, "HSE06": -4.08, "DD-PBE0": -4.07}, "r²SCAN_lowest_sites": {"cell 1": {"from_its_crystal_eV": 2.95, "charge_correction_in_that_eV": 1.11, "film's_bonds_changed": {"broken": {"Zr–O": 6}, "made": {"Zr–O": 4}}, "neighbours_Å": "O 1.89, O 1.94, O 2.04, O 2.06, O 2.12, O 2.14", "guest's_Bader_charge_e": 1.82, "cell's_moment_μB": 2.0, "guest's_Hirshfeld_moment_μB": 1.43, "highest_filled_level": {"over_the_film's_valence_edge_eV": 0.33, "share_on_the_guest": 0.65}, "lowest_empty_level": {"over_the_film's_valence_edge_eV": 1.38, "share_on_the_guest": 0.6}, "atoms_within_3.6_Å_of_the_guest_xyz": "O -1.02 -0.19 -1.58; O 0.99 0.15 1.66; O 1.07 -1.54 -0.81; O 1.52 1.00 -0.97; O -1.14 1.52 0.93; O -1.76 -0.85 0.86; O -0.82 2.32 -1.68; Zr -1.21 0.23 2.72; Zr -2.98 0.51 -0.28; Zr 2.01 -0.33 -2.50; Zr 2.87 1.35 0.67; Zr -0.53 -2.37 -2.23; O 1.56 3.06 0.46; O 1.26 -2.67 2.06"}, "cell 2": {"from_its_crystal_eV": 1.65, "charge_correction_in_that_eV": 0.93, "film's_bonds_changed": {"broken": {"Zr–O": 5}, "made": {"Zr–O": 5}}, "neighbours_Å": "O 1.88, O 1.92, O 2.02, O 2.07, O 2.14, O 2.20", "guest's_Bader_charge_e": 1.88, "cell's_moment_μB": 2.0, "guest's_Hirshfeld_moment_μB": 1.44, "highest_filled_level": {"over_the_film's_valence_edge_eV": 0.82, "share_on_the_guest": 0.65}, "lowest_empty_level": {"over_the_film's_valence_edge_eV": 1.8, "share_on_the_guest": 0.65}}, "cell 3": {"from_its_crystal_eV": 1.64, "charge_correction_in_that_eV": 0.58, "film's_bonds_changed": {"broken": {"Zr–O": 14}, "made": {"Zr–O": 10}}, "neighbours_Å": "O 1.95, O 1.98, O 1.99, O 2.04, O 2.08, O 2.08", "guest's_Bader_charge_e": 1.84, "cell's_moment_μB": 2.0, "guest's_Hirshfeld_moment_μB": 1.46, "highest_filled_level": {"over_the_film's_valence_edge_eV": 0.5, "share_on_the_guest": 0.57}, "lowest_empty_level": {"over_the_film's_valence_edge_eV": 1.44, "share_on_the_guest": 0.65}, "atoms_within_3.6_Å_of_the_guest_xyz": "O 1.48 -1.01 -0.77; O 1.01 0.05 1.70; O -0.61 -0.23 -1.88; O -0.80 -1.67 0.84; O 0.49 1.91 -0.68; O -1.48 0.85 1.20; Zr -1.43 1.76 -1.72; Zr 0.52 -1.99 -2.39; Zr -0.15 1.38 2.94; Zr 0.71 -1.94 2.61; Zr -2.62 -0.78 2.03; O -3.17 0.63 -1.30"}}}}, "run_times": ["the guest's starting places, by geometry alone, 3 runs: 8 to 10 s each on 4 vCPUs (AMD EPYC).", "relaxations with a learned potential, and not DFT, 36 runs (109 atoms): 3 to 24 s each on one shared H100.", "relaxations at each charge, in r²SCAN at the searches' cutoff, in our DFT code, 3 runs (109 atoms): 330 to 348 s each on one H200.", "relaxations at each charge, in r²SCAN at the searches' cutoff, in our DFT code, 19 runs (109 atoms): 879 to 2,857 s each on 4 vCPUs (AMD EPYC, AMD EPYC 9755).", "relaxations of the film with the guest taken out, in r²SCAN at the searches' cutoff, in our DFT code, 9 runs (108 atoms): 128 to 610 s each on 4 vCPUs (AMD EPYC 9755).", "single points in r²SCAN, with the search for lower states, in our DFT code, 9 runs (108 atoms): 96 to 397 s each on 8 vCPUs (AMD EPYC 9755).", "single points in r²SCAN, then r²SCAN+rVV10, then PBEsol, with the search for lower states, in our DFT code, 21 runs (108 to 109 atoms): 92 to 570 s each on 8 vCPUs (AMD EPYC, AMD EPYC 9755, Intel Xeon).", "single points in HSE06, then DD-PBE0, with the search for lower states, in our DFT code, 15 runs (108 to 109 atoms): 14 to 55 s each on one H200.", "single points in HSE06, then DD-PBE0, with the search for lower states, in our DFT code, 6 runs (109 atoms): 32 to 66 s each on one H100.", "the free atom in r²SCAN, in our DFT code (1 atoms): 29 s on 8 vCPUs (AMD EPYC).", "the free atom in r²SCAN+rVV10, in our DFT code (1 atoms): 34 s on 8 vCPUs (AMD EPYC).", "the free atom in PBEsol, in our DFT code (1 atoms): 9 s on 8 vCPUs (AMD EPYC).", "the free atom in HSE06, in our DFT code (1 atoms): 70 s on 8 vCPUs (AMD EPYC).", "the free atom in DD-PBE0, in our DFT code (1 atoms): 322 s on 8 vCPUs (Intel Xeon).", "the guest's own crystal, relaxed in r²SCAN, in our DFT code (2 atoms): 16 s on 8 vCPUs (AMD EPYC).", "the guest's own crystal, relaxed in r²SCAN+rVV10, in our DFT code (2 atoms): 17 s on 8 vCPUs (AMD EPYC).", "the guest's own crystal, relaxed in PBEsol, in our DFT code (2 atoms): 9 s on 8 vCPUs (AMD EPYC)."]}